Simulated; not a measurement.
{"formula": "Ni2FeAl", "space_group": "I4/mmm", "property": "plasma frequency and Fermi velocity", "method": {"name": "r²SCAN", "program": "The DFT code and BoltzTraP2 26.3.1", "known_error": "In our tests on 28 metals, its plasma frequencies missed the measured ones by 13% in the median and were mostly too high, most of all in the magnets Fe and FeSn, at 1.7 and 2.6 times the measured."}, "notes": ["BoltzTraP2 interpolated the bands from 405 irreducible k-points. The sums over the Fermi surface are at 300 K, without spin–orbit coupling. The plasma frequency is Drude's, unscreened. All electrons are taken to have one mean free path λ, which isn't calculated. Correlations that make electrons heavier are left out.", "These are the figures of the magnetic order that is given, and can change much with that order.", "The remaining notes are on the crystal's structure and ground state.", "r²SCAN puts the magnetic metals Cr, Fe and Co too low in energy beside many of their compounds, so one that has been made can seem unstable, most of all where that element is among its competing phases.", "r²SCAN can give a metal moments that are too large, or that the real one lacks, and can choose the wrong order."], "caution": "The crystal's structure or ground state is in some doubt; see the notes after the results.", "structure": {"cell": {"a": 3.884, "c": 6.16}, "sites": [["Ni", "4d", 0, 0.5, 0.25], ["Fe", "2a", 0, 0, 0], ["Al", "2b", 0, 0, 0.5]], "relaxed_in": "r²SCAN", "starting_structure": "a calculated one from the Alexandria database"}, "values": {"plasma_frequency_eV": 6.44, "rms_fermi_velocity_1e5_m_per_s": 4.07, "resistivity_times_mean_free_path_1e-16_ohm_m2": 7.94, "lowest_plasma_frequency_eV": 6.36, "highest_plasma_frequency_eV": 6.59, "resistivity_times_mean_free_path_along_best_axis_1e-16_ohm_m2": 7.75, "resistivity_times_mean_free_path_along_worst_axis_1e-16_ohm_m2": 8.34, "spin_polarisation_of_current_percent": 82}, "ground_state": {"method": "r²SCAN", "program": "dft", "energy_above_hull_meV_per_atom": 48, "magnetic_order": "ferromagnetic"}, "notes_on_the_results": {"notes": ["The plasma frequency is 6.36 eV in the ab plane and 6.59 along c, with a root mean square of 6.44.", "The resistivity times λ is 7.75 × 10⁻¹⁶ Ω m² in the ab plane and 8.34 along c, with a harmonic mean of 7.94.", "The mean plasma frequency is 6.15 eV for the majority spin and 1.90 eV for the minority spin, which add in squares. In these sums the two spins have 0.16 and 0.95 states per eV and atom, with root-mean-square velocities of 10.1 and 1.30 × 10⁵ m/s. With one relaxation time, the current's spin polarisation is 82%, in favour of the majority spin.", "The remaining notes are on the crystal's structure and ground state.", "The crystal's relaxation moved far from the starting structure."]}, "run_times": {"this_property": ["r²SCAN single point with band energies, 3 runs (4 atoms, 17×17×17 k-mesh, spin-polarised): from 7 s (bands at 163 k-points) to 10 s (bands at 320 k-points) on 16 vCPUs (AMD EPYC), summing to 25 s.", "BoltzTraP2, band interpolation and Boltzmann transport, 2 runs (4 atoms, 7 bands): 23 s (163 irreducible k-points) and 24 s (405 irreducible k-points) on 4 vCPUs (AMD EPYC).", "Together these used 9.8 vCPU-minutes."]}}